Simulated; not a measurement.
{"formula": "Zn2GeS4", "space_group": "I-42m", "property": "second-order optical susceptibility", "method": {"name": "r²SCAN perturbation theory to third order, for the electrons at low frequency with the ions held", "program": "The DFT code, with our own scripts for the figures over directions", "known_error": "In our tests on 17 crystals with gaps over 1.5 eV in r²SCAN, a main entry was typically 15% from the one measured with infrared light and at worst 3 times it, in NaNO₂, and small entries were far rougher."}, "notes": ["The response has local fields but no excitons, and keeps r²SCAN's own gap, which is about 2.9 eV on its k-mesh, though a mesh can miss the band edges.", "d is half of χ⁽²⁾, in Voigt's notation with x, y and z along a, b and c. Symmetry, and Kleinman's at low frequency, gives the entries that aren't listed, and all change sign in the inverted crystal.", "A powder's d is Kurtz and Perry's root mean square over orientations, which ignores phase matching. The largest d is a size, without its sign.", "Miller's ratio is the powder's d over the cube of the mean linear susceptibility.", "The remaining notes are on the crystal's structure and ground state.", "The gap in r²SCAN is typically 20 to 30% too narrow, by our tests."], "structure": {"cell": {"a": 5.456, "c": 9.988}, "sites": [["Zn", "4d", 0, 0.5, 0.25], ["Ge", "2a", 0, 0, 0], ["S", "8i", 0.2445, 0.2445, 0.1179]], "relaxed_in": "r²SCAN", "starting_structure": "a calculated one from the Materials Project"}, "values": {"powder_d_pm_per_V": 15.1, "largest_d_with_pump_and_harmonic_polarised_alike_pm_per_V": 20.7, "light_polarised_for_that_d": "at θ = 55° from z and φ = 45° from x", "d_pm_per_V": {"d14": 17.9}, "refractive_indices_for_light_polarised": {"across c": 2.319, "along c": 2.364}, "miller_ratio_pm_per_V": 0.172}, "ground_state": {"method": "r²SCAN", "program": "dft", "energy_above_hull_meV_per_atom": 7, "magnetic_order": "none"}, "run_times": {"this_property": ["r²SCAN DFPT Raman tensors and χ⁽²⁾ with their ground state (7 atoms, 5×5×5 k-mesh, 6×6×6 k-mesh for the density and further k-points of its own for the field's response): 77 s on 16 vCPUs (Intel Xeon)."]}}